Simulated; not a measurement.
{"formula": "Cu3V4O12", "space_group": "Im-3", "property": "magnetic ground state among collinear orders", "method": {"name": "r²SCAN+U (U = 3 eV on Cu and 1 eV on V)", "program": "dft", "known_error": "On oxides and halides with a U in our tests, it told rightly whether a magnet has a net moment or is an antiferromagnet in 158 of 184, missed measured ordered moments by 0.3 μB on average, and gave an order to 10 of 11 that really have none. Its competing phases and elements may have used any of our builds. Put on one zero, their energies agreed within 0.13 meV per atom in nine of ten, but about one magnetic run in fifty ended in another state."}, "notes": ["The moments are spins alone, and a site's is that within a sphere whose radius is about 0.4 of its atom's shortest bond."], "caution": "Some of these results are doubtful; see the notes after them.", "values": {"magnetic_order": "ferrimagnetic", "kind_of_order_is_decided_in_this_method": true, "net_moment_μB_per_formula_unit": 1.0, "magnetisation_T": 0.063, "site_moments_μB": {"Cu": 0.58, "V": -0.42, "O": 0.12}, "spin_polarisation_at_fermi_level_percent": -100, "whole_band_gap_of_the_insulating_spin_eV": 1.27, "list_of_orders": [{"order": "the ground state's order (spins opposed in all of the Cu–V pairs at 3.12 Å and none of the V–V pairs at 3.60 Å)", "energy_meV_per_magnetic_atom": -30}, {"order": "spins opposed in 2/3 of the Cu–V pairs at 3.12 Å and none of the V–V pairs at 3.60 Å", "energy_meV_per_magnetic_atom": -29}, {"order": "spins opposed in 1/3 of the Cu–V pairs at 3.12 Å and none of the V–V pairs at 3.60 Å (0.6 μB on V)", "energy_meV_per_magnetic_atom": -21}, {"order": "parallel spins (0.6 μB on V)", "energy_meV_per_magnetic_atom": 0}]}, "structure": {"cell": {"a": 7.189}, "sites": [["Cu", "6b", 0, 0.5, 0.5], ["V", "8c", 0.25, 0.25, 0.25], ["O", "24g", 0, 0.189, 0.3046]], "relaxed_in": "r²SCAN+U (U = 3 eV on Cu and 1 eV on V)", "starting_structure": "a calculated one from the Materials Project"}, "ground_state": {"method": "r²SCAN+U", "program": "dft", "energy_above_hull_meV_per_atom": 67}, "notes_on_the_results": {"notes": ["By their coarse meshes of k-points, the list's energies can be several meV off.", "The polarisation is averaged over about 0.1 eV, and is negative since it favours the minority spin.", "Spins are opposed in all of the Cu–V pairs at 3.11 Å and in none of the Cu–Cu pairs at 3.59 Å. The pairs that O bridges at over 140° are V–O–V at 3.59 Å (144°), all parallel.", "This is the lowest state found from 14 collinear starts. The list's distances and energies, per Cu or V atom, are from rougher runs with fewer k-points, on the structure relaxed from parallel spins. With the two compared states relaxed and with the full k-points, this state lies 36 meV per Cu or V atom below parallel spins. The list leaves out further states, from −7.2 up.", "The electrons with a U may settle in several states, and this is the lowest that a search found in this cell.", "It is a half-metal, with its gap in the majority spin.", "The crystal comes out as a metal with its U, which suits insulators: a U favours moments, and an order of charges or orbitals that would open a gap can be missed."]}}